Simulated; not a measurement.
{"formula": "SrBiO2Br", "space_group": "Cmcm", "property": "point defect", "of": {"defect": "Li on Sr's site"}, "method": {"name": "HSE06 supercell at one k-point, with the atoms held where r²SCAN left them after a search in PBEsol, and corrected for its size", "program": "VASP 6.6.1, with our DFT code for the band gap and the permittivities, and pydefect 0.10.1 for the correction"}, "notes": ["Charges from +1 to −1 were calculated, in a supercell of 60 atoms whose images lie 11.3 Å apart. There, at one mean-value k-point, away from Γ, VASP relaxed eight defect structures with PBEsol, and then, with r²SCAN, the best at each charge that the defect held. A relaxation stops, often at its first step in the second functional, once it is predicted to gain under 4 meV more in the first or 8 meV in the second, and that gain is counted. One that runs out of steps may have up to 50 meV left. The size correction (after Kumagai and Oba) uses a static permittivity of 9.1 to 16.6 by axis.", "This Li has no valence electron left to give once the defect's charge is −1, so at +1 the further holes are on the host's atoms. Only the nearest neighbours are listed, so longer bonds may be left out.", "In such a compound of Bi, HSE06's gap may be too wide as well as too narrow, and the levels' depths err with it.", "The remaining notes are on the crystal's structure and ground state.", "With spin–orbit coupling a gap in r²SCAN is usually too narrow, so it needn't be nearer the real one than the gap without."], "caution": "Some of these results are doubtful; see the notes after them.", "structure": {"cell": {"a": 5.8, "b": 12.925, "c": 5.674}, "sites": [["Sr", "4c", 0, 0.1029, 0.25], ["Bi", "4c", 0, 0.4217, 0.25], ["O", "8e", 0.268, 0, 0], ["Br", "4c", 0, 0.7555, 0.25]], "relaxed_in": "r²SCAN", "starting_structure": "a measured one from the Crystallography Open Database"}, "values": {"host_band_gap_eV": 4.25, "stable_charges": null, "transition_levels": [{"charges": "+1/-1", "above_valence_band_eV": null, "below_conduction_band_eV": null}]}, "ground_state": {"method": "r²SCAN", "program": "our DFT code", "energy_above_hull_meV_per_atom": 0, "magnetic_order": "none"}, "notes_on_the_results": {"notes": ["VASP then ran HSE06 on two of the defect's structures and on the perfect cell, with the atoms held. Those are the states that were stable in r²SCAN or might become so, and the hybrid hasn't tested any other charge. The valence-band top is the perfect cell's highest level, moved by r²SCAN's step from its k-point to the true top, and the gap of 4.3 eV is HSE06's by our DFT code. These values leave out spin–orbit coupling, which narrows the ground state's gap by 0.23 eV.", "As the Fermi level rises through the gap, the defect's charge seems to go from +1 to −1. (+1/−1) isn't settled: at a charge of 0, the search for a trapped hole found only one that has at most a quarter of its orbital on any one atom, and whose depth this method can't give. Such a carrier can still be a small polaron that one atom shares with its neighbours. By r²SCAN or r²SCAN+rVV10, with the self-interaction taken out, most that we examined had over two thirds of their orbital on seven atoms. Whatever that state's energy, the charges +1 and −1 cross 0.31 eV above the valence-band top and 3.94 eV below the conduction-band bottom, so the acceptor level is at least that deep. The charge of +1 may not be stable at all, since the state at a charge of 0 may lie lower.", "Counting from the valence-band top, the study from r²SCAN's energies, in the same gap, has (+1/−1) unsettled at 0.21 eV.", "At a charge of −1, it has 4 O at 2.11 Å, where Sr had 4 O at 2.49 Å and 4 Br at 3.38 to 3.51 Å (of which 4 Br are now 4.10 to 4.28 Å away), and lies 1.0 Å off the site. At a charge of +1, it has 4 O at 1.94 to 2.07 Å, where Sr had 4 O at 2.49 Å and 4 Br at 3.38 to 3.51 Å (of which 4 Br are now 3.82 to 4.42 Å away), and lies 0.8 Å off the site, and 2 O atoms have moved 0.7 Å towards the defect's site, and two O have formed a bond of 1.54 Å.", "At a charge of +1, HSE06 leaves a force of 0.7 eV/Å, net of any in the perfect cell, on an atom, so that state might gain up to some tenths of an eV by relaxing.", "The remaining notes are on the crystal's structure and ground state.", "Without spin–orbit coupling, a wide gap in r²SCAN of an oxide of Bi is typically within about 10% of the measured edge of absorption."], "on_the_method": {"known_error": "Only two deep acceptors' levels were checked, which were 0.06 and 0.13 eV deeper than measured."}}, "run_times": {"this_property": ["Our DFT code, r²SCAN single point (10 atoms, 48 k-points): 7 s on 4 vCPUs (AMD EPYC).", "Our DFT code, HSE06 single point with band energies (10 atoms, 36 k-points, bands at 2 k-points): 43 s on 16 vCPUs (Intel Xeon).", "Our DFT code, r²SCAN single point with band energies (10 atoms, 90 k-points, bands at 4 k-points): 9 s on 4 vCPUs (Intel Xeon).", "Our DFT code, r²SCAN DFPT Γ-point phonons, permittivity and Born charges with their ground state (10 atoms, 48 k-points, further k-points of its own for the field's response): 22 s on 16 vCPUs (AMD EPYC).", "pydefect, finite-size charge corrections, 16 runs: 1 to 3 s each on 4 vCPUs (AMD EPYC), summing to 36 s.", "Its runs, timed or not, include those on the perfect crystal, and the semilocal search for the defect's structures."]}}